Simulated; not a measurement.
{"formula": "Sr6Pd2In", "space_group": "Immm", "property": "Bader charges", "method": {"name": "r²SCAN, with Bader's analysis of the density", "program": "our DFT code", "known_error": "In our tests on over 100 crystals, our DFT code's and VASP's mean charges of an element differed by 0.01 e in the median, and by about 0.3 e at most, in perchlorates, where our DFT code's match a calculation with all the electrons."}, "notes": ["Sites are numbered by element in the order of the structure's list, and are given only where an element's atoms differ by 0.05 e or more.", "A Bader charge is not an oxidation state: in a salt it's usually smaller, and in an alloy it also counts how the atoms share the space.", "Our own script averages the atoms' charges, and gives any maximum of the density on a bond between two like atoms of a non-metal or metalloid to those atoms.", "Electrons between the atoms, as in an electride, count as an atom's unless the density has a maximum there.", "The remaining notes are on the crystal's structure and ground state.", "r²SCAN can give a metal moments that are too large, or that the real one lacks, and can choose the wrong order."], "structure": {"cell": {"a": 10.289, "b": 10.702, "c": 11.636}, "sites": [["Sr", "8l", 0, 0.3098, 0.2412], ["Sr", "8m", 0.1808, 0, 0.1612], ["Sr", "8n", 0.2902, 0.324, 0], ["Pd", "4g", 0, 0.1895, 0], ["Pd", "4i", 0, 0, 0.3771], ["In", "2b", 0, 0.5, 0.5], ["In", "2d", 0.5, 0, 0.5]], "relaxed_in": "r²SCAN", "starting_structure": "a calculated one from the Alexandria database"}, "values": {"mean_charges_e": {"Sr": 1.09, "Pd": -1.91, "In": -2.26}, "charges_of_unlike_sites_e": {"Sr1": 1.02, "Sr2": 1.09, "Sr3": 1.16, "In1": -2.65, "In2": -1.88}, "mean_basin_volumes_Å3": {"Sr": 26.7, "Pd": 42.7, "In": 64.6}, "electrons_outside_the_atoms_per_formula_unit": 0.48}, "ground_state": {"method": "r²SCAN", "program": "our DFT code", "energy_above_hull_meV_per_atom": 39, "magnetic_order": "ferromagnetic"}, "notes_on_the_results": {"notes": ["The density has maxima away from the nuclei, whose 0.48 electrons per formula unit belong to no atom.", "The basins leave out 3% of the cell, where the density is under 0.001 electrons per bohr³ or belongs to no atom."]}, "run_times": {"this_property": ["Our DFT code, r²SCAN single point with Bader charges, 2 runs (18 atoms, 192 k-points, spin-polarised): 2.2 to 4.5 min each on 16 vCPUs (AMD EPYC)."]}}